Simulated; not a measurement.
{"formula": "YPtP", "space_group": "P6_3/mmc", "property": "band gap", "method": {"name": "HSE06, without phonons or spin–orbit coupling, but for the values that name the coupling", "program": "dft", "known_error": "In our tests HSE06 closed several narrow gaps, of up to 0.3 eV, and an optical one of 0.75 eV. A zero can also be false where the real crystal has a lower symmetry."}, "values": {"band_gap_eV": 0.0, "band_gap_with_spin_orbit_eV": 0.0}, "structure": {"cell": {"a": 4.098, "c": 7.847}, "sites": [["Y", "2a", 0, 0, 0], ["Pt", "2c", "1/3", "2/3", 0.25], ["P", "2d", "1/3", "2/3", 0.75]], "relaxed_in": "r²SCAN", "starting_structure": "a calculated one from the Alexandria database"}, "ground_state": {"method": "r²SCAN", "program": "dft", "energy_above_hull_meV_per_atom": 9, "band_gap_eV": 0.0, "band_gap_with_spin_orbit_eV": 0.0, "magnetic_order": "none"}, "notes_on_the_results": {"notes": ["When HSE06 is made self-consistent with spin–orbit coupling, there is still no gap.", "The remaining notes are on the crystal's structure and ground state.", "The crystal lies 9 meV per atom above another structure of this formula, one from the Materials Project in space group P-6m2."]}, "run_times": {"this_property": ["HSE06 single point with band energies (6 atoms, 196 k-points, bands at 5 k-points): 22 s on 16 vCPUs (AMD EPYC).", "r²SCAN+SOC single point with band energies (6 atoms, 320 k-points, with a search for the band edges over many further k-points): 10 s on 16 vCPUs (AMD EPYC).", "HSE06+SOC single point with band energies (6 atoms, 196 k-points, bands at 3 k-points): 2.0 min on 16 vCPUs (AMD EPYC).", "Together these used 40 vCPU-minutes."]}}